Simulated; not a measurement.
{"material": "amorphous Be₀.₉Mg₀.₁O₁ on GaN", "family": "amorphous insulators on GaN and silicon carbide", "design": {"channel": "GaN", "host": "Be", "guest": "Mg", "share": 0.1, "nitrogen": 0}, "what": "one cell of amorphous Be₀.₉Mg₀.₁O₁", "formula": "Be68Mg7O75", "method": "Quenched from the melt with the learned potential PET-MAD, which also gave the vibrations, and relaxed with its cell in r²SCAN (our DFT code). The gap with vibrations is from one snapshot, so its difference from the gap at rest is noisy. A gap is at Γ. It passes over one filled level for every 20 anions, and up to as many empty ones that are spread over fewer than ten atoms. The optical permittivity is from r²SCAN in VASP.", "check_against_measurements": {"summary": "Barriers for holes were compared with 18 photoemission values from three groups, mostly of simple oxides on GaN. A change of insulator within one group's values was 0.63 eV off, against 1.03 eV for predicting no change, but among the metal oxides alone it was hardly better than predicting no change. Barriers for electrons failed the same check (1.6 eV off, no better than no change), and oxynitrides, the interface's own dipole and the other properties are unchecked.", "properties": {"barrier for holes": {"bar": "missed, with an error in a change of 0.63 eV, where 0.5 was allowed and predicting no change gives 1.03", "least_change_taken_as_resolved": "0.65 eV"}}, "failed": {"barrier for electrons": "an error in a change of 1.63 eV, against a bar of 0.50 and 1.60 for predicting no change"}}, "known_limit": "Against 12 measured cases on GaN and SiC, ten of this method's conduction edges were within about 0.8 eV, as often high as low. MgO's was about 3 eV too low, and that of an oxide of Al and Ti 1.5 eV too high. So a change in the barrier for electrons between insulators was no better than predicting none.", "caveats": ["By our own rule, a cell is partly crystallised if its cations' strongest Bragg peak is over half a perfect crystal's. Glassy ones have 0.15 to 0.4 of it, and some lie between.", "The hybrid's gaps of these glasses can miss those of real films by about 2 eV either way. Silica's is 9.9 eV against a measured 8.9 (Afanas'ev and Stesmans, 2000), and MgO's barriers on GaN are 2.3 eV for holes and 0.1 for electrons, against a measured 1.2 and 2.8 (Supardan and colleagues, 2019)."], "quench_ps": 14.7, "partly_crystallised": false, "density_g_cm3": 2.393, "optical_permittivity_zz": 2.62, "gap_ev": {"r2scan": 5.102, "hse06": 6.23, "dielectric_dependent_pbe0": 8.268, "dielectric_dependent_pbe0_with_vibrations": 7.775}, "cations": {"Be": {"anions_around": 3.559, "median_bond_angstrom": 1.595}, "Mg": {"anions_around": 4.857, "median_bond_angstrom": 2.042}}, "largest_force_left_ev_angstrom": 0.03, "structure_from_learned_potential": {"lattice_angstrom": [[11.127, 0.0, 0.0], [0.0, 11.127, 0.0], [0.0, 0.0, 11.127]], "sites_fractional": [["O", 0.2647, 0.1718, 0.346], ["O", 0.9643, 0.4948, 0.327], ["O", 0.4785, 0.7093, 0.7527], ["O", 0.5688, 0.7736, 0.371], ["Be", 0.3051, 0.8769, 0.5147], ["Be", 0.6002, 0.0234, 0.8451], ["O", 0.8218, 0.067, 0.3319], ["Be", 0.2482, 0.2971, 0.3944], ["O", 0.7669, 0.6326, 0.7889], ["Be", 0.0816, 0.6958, 0.8114], ["O", 0.1267, 0.188, 0.1331], ["O", 0.961, 0.6442, 0.9024], ["Be", 0.1385, 0.5473, 0.6372], ["O", 0.6314, 0.8696, 0.1503], ["O", 0.941, 0.6803, 0.1578], ["O", 0.4368, 0.5559, 0.3659], ["O", 0.1776, 0.8778, 0.5539], ["O", 0.4164, 0.805, 0.5649], ["Be", 0.5703, 0.2684, 0.3174], ["Be", 0.3118, 0.9132, 0.2578], ["O", 0.1819, 0.4292, 0.7266], ["Mg", 0.0747, 0.0064, 0.0617], ["Be", 0.1097, 0.4961, 0.3636], ["Be", 0.5338, 0.4241, 0.9075], ["O", 0.1949, 0.9882, 0.2182], ["O", 0.5484, 0.5179, 0.0142], ["Be", 0.4957, 0.8631, 0.4553], ["O", 0.289, 0.776, 0.2547], ["O", 0.8032, 0.2847, 0.9415], ["O", 0.6274, 0.609, 0.2218], ["O", 0.74, 0.4265, 0.1364], ["O", 0.9373, 0.9986, 0.9335], ["O", 0.0607, 0.5122, 0.085], ["Mg", 0.2443, 0.5043, 0.1678], ["Be", 0.4327, 0.2891, 0.5418], ["O", 0.1355, 0.2165, 0.7061], ["O", 0.4234, 0.1348, 0.5151], ["Be", 0.6251, 0.5019, 0.1286], ["Be", 0.0569, 0.8855, 0.4705], ["Be", 0.667, 0.8591, 0.0001], ["Mg", 0.7599, 0.7071, 0.152], ["Be", 0.0418, 0.9779, 0.8395], ["O", 0.8561, 0.4412, 0.7611], ["O", 0.4961, 0.3461, 0.227], ["Mg", 0.748, 0.751, 0.4663], ["Be", 0.2758, 0.531, 0.7844], ["Be", 0.8411, 0.7192, 0.8831], ["O", 0.7919, 0.8251, 0.3054], ["Be", 0.0786, 0.9505, 0.2882], ["Be", 0.2966, 0.7848, 0.1137], ["Be", 0.5326, 0.0753, 0.4463], ["Be", 0.8116, 0.1556, 0.6268], ["O", 0.6683, 0.7979, 0.6221], ["Be", 0.3802, 0.6968, 0.6563], ["Be", 0.6072, 0.2855, 0.7285], ["Be", 0.9675, 0.7953, 0.2351], ["Be", 0.8986, 0.3238, 0.8473], ["O", 0.8694, 0.6329, 0.5087], ["Be", 0.3435, 0.3547, 0.9377], ["O", 0.102, 0.8374, 0.7977], ["O", 0.7051, 0.9768, 0.926], ["Be", 0.2334, 0.1257, 0.2147], ["Mg", 0.2967, 0.5153, 0.4754], ["O", 0.0395, 0.0083, 0.4063], ["O", 0.4758, 0.2707, 0.6731], ["O", 0.8931, 0.2207, 0.7374], ["Be", 0.5327, 0.6457, 0.3157], ["O", 0.1963, 0.6269, 0.855], ["Be", 0.2255, 0.1328, 0.8164], ["Be", 0.2352, 0.2382, 0.0494], ["O", 0.3469, 0.1542, 0.1146], ["O", 0.165, 0.0269, 0.9006], ["O", 0.6244, 0.1659, 0.8173], ["Be", 0.523, 0.1841, 0.9104], ["O", 0.218, 0.4101, 0.3276], ["O", 0.0647, 0.8051, 0.3405], ["Be", 0.6545, 0.9524, 0.621], ["Be", 0.6643, 0.3167, 0.4869], ["Be", 0.0883, 0.8902, 0.664], ["Be", 0.8313, 0.9083, 0.9151], ["Be", 0.8879, 0.9326, 0.674], ["Be", 0.5303, 0.8141, 0.6746], ["Be", 0.9932, 0.6233, 0.0349], ["O", 0.6199, 0.414, 0.7977], ["O", 0.2895, 0.5963, 0.6398], ["O", 0.8425, 0.8365, 0.784], ["Be", 0.8103, 0.3396, 0.0606], ["Be", 0.4004, 0.0397, 0.0549], ["Be", 0.8521, 0.9509, 0.2714], ["Be", 0.7261, 0.4957, 0.788], ["Be", 0.7166, 0.1471, 0.3382], ["O", 0.0261, 0.3525, 0.9025], ["Be", 0.4538, 0.7858, 0.8649], ["Be", 0.5087, 0.8514, 0.0907], ["O", 0.3915, 0.9138, 0.1244], ["O", 0.9618, 0.8392, 0.5779], ["Mg", 0.8451, 0.3806, 0.2731], ["Be", 0.3318, 0.0835, 0.4221], ["O", 0.1878, 0.8073, 0.02], ["O", 0.9375, 0.3203, 0.127], ["O", 0.9649, 0.9309, 0.1907], ["O", 0.3779, 0.4799, 0.8761], ["O", 0.7211, 0.2879, 0.361], ["O", 0.4799, 0.298, 0.9706], ["O", 0.0106, 0.012, 0.704], ["Be", 0.9512, 0.2811, 0.468], ["O", 0.335, 0.0818, 0.742], ["Be", 0.4206, 0.293, 0.1138], ["Be", 0.0087, 0.1517, 0.6703], ["Be", 0.847, 0.3502, 0.6501], ["Be", 0.9577, 0.6996, 0.5875], ["Be", 0.4074, 0.9849, 0.8107], ["O", 0.1433, 0.6033, 0.2714], ["O", 0.3315, 0.642, 0.0582], ["O", 0.2428, 0.2556, 0.9005], ["Be", 0.9454, 0.1062, 0.4032], ["O", 0.7884, 0.7837, 0.9943], ["Be", 0.2107, 0.8841, 0.8913], ["O", 0.9111, 0.3931, 0.5318], ["O", 0.1083, 0.5295, 0.5008], ["O", 0.4744, 0.0541, 0.9358], ["Be", 0.1722, 0.7296, 0.2994], ["O", 0.2998, 0.3675, 0.0785], ["O", 0.5787, 0.1291, 0.3294], ["O", 0.3623, 0.9468, 0.3976], ["Mg", 0.7999, 0.126, 0.8775], ["O", 0.7746, 0.0207, 0.649], ["O", 0.2924, 0.333, 0.5284], ["Be", 0.919, 0.568, 0.7779], ["Be", 0.0187, 0.3896, 0.0329], ["O", 0.5887, 0.9642, 0.4958], ["O", 0.3442, 0.8686, 0.8535], ["Be", 0.4194, 0.1459, 0.6598], ["O", 0.542, 0.9487, 0.735], ["Be", 0.2092, 0.3204, 0.6425], ["O", 0.0233, 0.6269, 0.6926], ["O", 0.5405, 0.7985, 0.9695], ["Be", 0.2312, 0.6842, 0.9696], ["Be", 0.946, 0.5184, 0.4725], ["Be", 0.6513, 0.8452, 0.2812], ["Be", 0.4226, 0.5621, 0.987], ["Be", 0.0229, 0.2452, 0.2056], ["Be", 0.7458, 0.7536, 0.7248], ["O", 0.9841, 0.2421, 0.3393], ["O", 0.5288, 0.3463, 0.4479], ["O", 0.9283, 0.1628, 0.5366], ["Be", 0.4803, 0.4307, 0.3375], ["Be", 0.015, 0.5703, 0.2178], ["O", 0.7153, 0.2786, 0.6106], ["Be", 0.1346, 0.3238, 0.8222]]}, "structure_after_r2scan": {"lattice_angstrom": [[11.089, -0.111, 0.037], [-0.111, 11.267, 0.066], [0.037, 0.066, 11.014]], "sites_fractional": [["O", 0.2607, 0.1727, 0.3468], ["O", 0.9645, 0.4976, 0.3263], ["O", 0.4741, 0.7116, 0.756], ["O", 0.5666, 0.7686, 0.3719], ["Be", 0.3052, 0.8798, 0.5138], ["Be", 0.5992, 0.0235, 0.8453], ["O", 0.8216, 0.0666, 0.3297], ["Be", 0.2446, 0.2966, 0.3938], ["O", 0.7663, 0.6313, 0.7888], ["Be", 0.0831, 0.6961, 0.8107], ["O", 0.124, 0.1875, 0.1329], ["O", 0.96, 0.6457, 0.9028], ["Be", 0.1382, 0.5474, 0.6368], ["O", 0.63, 0.874, 0.1525], ["O", 0.9465, 0.6832, 0.1579], ["O", 0.4366, 0.5497, 0.3617], ["O", 0.1773, 0.8807, 0.5551], ["O", 0.4139, 0.8058, 0.5646], ["Be", 0.5709, 0.2657, 0.3153], ["Be", 0.3118, 0.9159, 0.2568], ["O", 0.1815, 0.4281, 0.7252], ["Mg", 0.0683, 0.0182, 0.0627], ["Be", 0.1093, 0.4959, 0.3634], ["Be", 0.536, 0.4224, 0.9058], ["O", 0.1946, 0.9893, 0.2171], ["O", 0.5505, 0.5166, 0.0109], ["Be", 0.4991, 0.8576, 0.4565], ["O", 0.2922, 0.7786, 0.2577], ["O", 0.8037, 0.2826, 0.9458], ["O", 0.6287, 0.6088, 0.2206], ["O", 0.7458, 0.4346, 0.133], ["O", 0.9349, 0.9997, 0.9338], ["O", 0.065, 0.5181, 0.0835], ["Mg", 0.2476, 0.5032, 0.1689], ["Be", 0.4346, 0.2881, 0.5407], ["O", 0.1353, 0.2164, 0.7066], ["O", 0.424, 0.1348, 0.5131], ["Be", 0.6294, 0.5057, 0.1249], ["Be", 0.0565, 0.8861, 0.4714], ["Be", 0.666, 0.8586, 0.0031], ["Mg", 0.7652, 0.7073, 0.1562], ["Be", 0.0409, 0.9769, 0.8412], ["O", 0.857, 0.4411, 0.7619], ["O", 0.4968, 0.3432, 0.2257], ["Mg", 0.7484, 0.747, 0.4683], ["Be", 0.2751, 0.5301, 0.7835], ["Be", 0.8406, 0.7195, 0.8846], ["O", 0.7899, 0.8248, 0.3083], ["Be", 0.0787, 0.9512, 0.2883], ["Be", 0.2961, 0.7821, 0.1155], ["Be", 0.5271, 0.0688, 0.4399], ["Be", 0.8115, 0.1546, 0.6278], ["O", 0.6659, 0.7982, 0.6229], ["Be", 0.3783, 0.6973, 0.6567], ["Be", 0.6083, 0.2837, 0.7271], ["Be", 0.9757, 0.7969, 0.2316], ["Be", 0.899, 0.3238, 0.8494], ["O", 0.8694, 0.6304, 0.5097], ["Be", 0.3435, 0.3547, 0.9361], ["O", 0.1001, 0.8369, 0.8001], ["O", 0.7036, 0.9761, 0.9263], ["Be", 0.2318, 0.1258, 0.2151], ["Mg", 0.2973, 0.5132, 0.4746], ["O", 0.0357, 0.0068, 0.406], ["O", 0.4754, 0.2682, 0.6738], ["O", 0.893, 0.2205, 0.74], ["Be", 0.5319, 0.643, 0.3136], ["O", 0.1974, 0.6269, 0.853], ["Be", 0.2252, 0.1318, 0.817], ["Be", 0.2343, 0.2387, 0.0491], ["O", 0.3451, 0.1552, 0.1141], ["O", 0.1644, 0.0245, 0.9042], ["O", 0.626, 0.1654, 0.8177], ["Be", 0.5219, 0.1843, 0.9087], ["O", 0.2117, 0.4075, 0.3262], ["O", 0.0676, 0.8056, 0.3408], ["Be", 0.6542, 0.9525, 0.619], ["Be", 0.667, 0.3136, 0.4854], ["Be", 0.088, 0.8912, 0.6658], ["Be", 0.8287, 0.9088, 0.9139], ["Be", 0.8866, 0.9327, 0.6735], ["Be", 0.5278, 0.8162, 0.6769], ["Be", 0.9988, 0.6286, 0.0346], ["O", 0.6208, 0.4123, 0.7942], ["O", 0.2893, 0.5959, 0.6374], ["O", 0.8397, 0.8363, 0.7845], ["Be", 0.8134, 0.344, 0.0613], ["Be", 0.3969, 0.042, 0.0548], ["Be", 0.8528, 0.9494, 0.2749], ["Be", 0.7275, 0.4948, 0.7869], ["Be", 0.7163, 0.1448, 0.3341], ["O", 0.0274, 0.3547, 0.9031], ["Be", 0.4503, 0.7883, 0.8679], ["Be", 0.5072, 0.8578, 0.0922], ["O", 0.3899, 0.9179, 0.1239], ["O", 0.9597, 0.8378, 0.5784], ["Mg", 0.8463, 0.3834, 0.2733], ["Be", 0.3284, 0.0858, 0.4225], ["O", 0.1871, 0.7973, 0.0224], ["O", 0.9407, 0.3264, 0.1287], ["O", 0.9652, 0.9305, 0.1909], ["O", 0.3771, 0.4793, 0.8738], ["O", 0.7229, 0.2842, 0.3581], ["O", 0.4796, 0.2978, 0.9675], ["O", 0.0109, 0.0113, 0.7043], ["Be", 0.952, 0.2809, 0.4688], ["O", 0.3326, 0.0802, 0.7413], ["Be", 0.4201, 0.2929, 0.1132], ["Be", 0.0087, 0.1512, 0.6719], ["Be", 0.8469, 0.3486, 0.6514], ["Be", 0.9575, 0.6994, 0.5874], ["Be", 0.4045, 0.9853, 0.8112], ["O", 0.1484, 0.6044, 0.273], ["O", 0.3353, 0.6391, 0.058], ["O", 0.2423, 0.2545, 0.8999], ["Be", 0.9456, 0.1067, 0.4035], ["O", 0.7871, 0.784, 0.9962], ["Be", 0.2084, 0.8811, 0.8958], ["O", 0.91, 0.3915, 0.5304], ["O", 0.1072, 0.5285, 0.501], ["O", 0.4718, 0.0555, 0.9349], ["Be", 0.1751, 0.7297, 0.3037], ["O", 0.2995, 0.3667, 0.0783], ["O", 0.5775, 0.1281, 0.3248], ["O", 0.361, 0.9525, 0.3962], ["Mg", 0.7992, 0.1263, 0.8817], ["O", 0.7747, 0.02, 0.648], ["O", 0.2941, 0.3323, 0.527], ["Be", 0.9199, 0.5682, 0.7789], ["Be", 0.0223, 0.3963, 0.0327], ["O", 0.5886, 0.9624, 0.4919], ["O", 0.3417, 0.8692, 0.8552], ["Be", 0.4183, 0.1448, 0.6581], ["O", 0.5407, 0.9493, 0.7345], ["Be", 0.2097, 0.3207, 0.6418], ["O", 0.0248, 0.6276, 0.6918], ["O", 0.5379, 0.8012, 0.9719], ["Be", 0.2334, 0.679, 0.9704], ["Be", 0.9469, 0.518, 0.4734], ["Be", 0.6505, 0.8435, 0.283], ["Be", 0.425, 0.5612, 0.9838], ["Be", 0.024, 0.2491, 0.2063], ["Be", 0.7421, 0.7527, 0.7269], ["O", 0.9858, 0.2423, 0.3404], ["O", 0.533, 0.3454, 0.4469], ["O", 0.9298, 0.163, 0.5382], ["Be", 0.4836, 0.4274, 0.3357], ["Be", 0.0193, 0.5737, 0.2177], ["O", 0.7163, 0.2757, 0.6107], ["Be", 0.1348, 0.3224, 0.822]]}, "run_times": ["r²SCAN and HSE06 on the channel's crystal in our DFT code (4 atoms): 11 s on 16 vCPUs (Intel Xeon).", "melt, quench and vibrations of the glass with PET-MAD, 6 runs (150 atoms): 2,165 to 2,335 s each on 4 vCPUs (Intel Xeon).", "r²SCAN relaxation of the glass in our DFT code, 6 runs (150 atoms): 106 to 310 s each on 16 vCPUs (AMD EPYC, Intel Xeon).", "levels of the glass in our DFT code, once with HSE06 and twice with dielectric-dependent PBE0, 6 runs (150 atoms): 158 to 509 s each on 16 vCPUs (AMD EPYC, Intel Xeon).", "melt and quench of the insulator on the channel with PET-MAD, 10 runs (335 atoms): 821 to 2,396 s each on 16 vCPUs (AMD EPYC, Intel Xeon).", "r²SCAN relaxation of the stack in our DFT code, 10 runs (425 atoms): 303 to 823 s each on 16 vCPUs (AMD EPYC, Intel Xeon)."]}